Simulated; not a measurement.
{"material": "amorphous C₇₂H₁₃N₈Si₇ at 3.075 g/cm³", "family": "covalent amorphous films", "design": {"base": "C", "second": "H", "second_percent": 13, "third": "N", "third_percent": 8, "fourth": "Si", "fourth_percent": 7, "packing": 99}, "nominal_atomic_percent": {"C": 72.0, "H": 13.0, "N": 8.0, "Si": 7.0}, "method": "One cell of this glass, which learned potentials quenched from the melt and DFT then relaxed. One cell's values scatter about the glass's. Springs hindered gas molecules from forming while it was hot, and where there is Si they also hinder any O from bonding to C or H. The density is an input. So fast a quench leaves far more dangling bonds than a real film has, and the composition may really crystallise or unmix. VASP then calculated the cells in r²SCAN+rVV10 at one k-point, without spin. A cell counts as relaxed if no force is over 0.15 eV/Å. A learned potential proposes how the ions follow a strain or a field, and directions in which it slides are pinned. That can leave one cell's modulus a fifth too high. The moduli are Voigt's averages, an upper bound. Neighbours are counted within 0.4 Å of the sum of their covalent radii but not across four-membered rings, and their means are over the atoms other than hydrogen. The mean bond length averages each kind of bond's median, and leaves out bonds to hydrogen. The formation energy is from the elements' crystals and molecules, whose runs had their own cutoff and k-meshes, with no correction. The electrons' responses are plain r²SCAN's. The spectrum is of independent electrons on a finer mesh, with the empty bands raised by HSE06's shift. The index is at 633 nm, from ε∞ in a finite field, with that spectrum's dispersion. A defect's absorption can pull a cell's index below √ε∞.", "check_against_measurements": {"summary": "Against measurements on deposited films, at their measured densities, this method's mean error, and its root-mean-square error in a change, were: Young's modulus 15% high and 31% (9 cases, and 4 with no value); index 31% high and 76% (10 cases, and 7 with no value); dielectric constant κ 4% low and 23% (13 cases, and 1 with no value). Over amorphous materials of all sorts, they were 1% high and 2% for 50 bond lengths, and 1% high and 13% for 53 coordination numbers. The index did no better than predicting no change. No formation energy or thermal conductivity was compared.", "properties": {"Young's modulus": {"bar": "missed, with an error in a change of 31%, against a bar of 22% and 143% for predicting no change", "least_change_taken_as_resolved": "37%"}, "dielectric constant κ": {"bar": "missed, with an error in a change of 23%, against a bar of 15% and 40% for predicting no change", "least_change_taken_as_resolved": "27%"}, "mean bond length": {"bar": "missed, with an error in a change of 2.7% among films, against a bar of 2% and 22% for predicting no change", "least_change_taken_as_resolved": "4%"}, "mean coordination number": {"bar": "missed, with an error in a change of 13% (15% among films), against a bar of 10% and 69% for predicting no change", "least_change_taken_as_resolved": "17%"}}, "failed": {"refractive index": "an error in a change of 76%, against a bar of 3.5% and 18% for predicting no change"}}, "atoms_in_the_cell": {"C": 80, "H": 15, "N": 9, "Si": 7}, "density_g_per_cm3": 3.075, "youngs_modulus_gpa": 531.38, "mean_coordination": 3.74, "mean_bond_length_angstrom": 1.559, "formation_energy_ev_per_atom": 0.442, "pressure_gpa": 18.872, "bulk_modulus_gpa": 325.024, "shear_modulus_gpa": 216.445, "hse06_gap_between_levels_at_gamma_ev": 0.634, "failures": ["It gave no response to a field. The electrons didn't reach self-consistency."], "structure_from_the_learned_potential": {"cubic_cell_side_angstrom": 8.884, "positions_angstrom": {"C": [[3.175, 0.651, 4.846], [0.432, 6.146, 5.178], [2.33, 7.979, 6.574], [5.428, 0.853, 1.269], [0.162, 3.2, 2.741], [2.861, 8.691, 7.576], [6.727, 1.53, 5.321], [2.523, 2.966, 5.889], [2.794, 6.46, 1.853], [3.339, 1.156, 7.326], [6.216, 5.295, 7.452], [5.907, 4.489, 1.359], [7.92, 5.508, 2.29], [6.885, 5.469, 1.426], [3.251, 3.898, 3.487], [4.176, 1.346, 0.618], [8.014, 1.131, 4.444], [1.245, 0.935, 3.435], [6.312, 3.161, 1.333], [6.549, 6.738, 0.756], [7.32, 5.098, 6.365], [0.334, 2.104, 3.887], [5.209, 7.47, 7.564], [0.528, 6.268, 7.64], [3.964, 2.838, 5.601], [7.509, 3.568, 6.548], [1.004, 8.749, 4.577], [8.689, 0.098, 5.398], [1.639, 1.085, 0.816], [6.062, 0.025, 3.405], [3.956, 3.85, 8.38], [4.042, 2.544, 1.601], [2.866, 7.597, 2.808], [4.59, 4.907, 1.231], [0.119, 7.342, 8.631], [6.481, 3.008, 5.642], [5.323, 7.203, 1.694], [6.413, 0.564, 0.213], [3.668, 3.829, 0.911], [5.466, 2.236, 2.006], [5.091, 3.402, 6.363], [3.077, 2.57, 2.788], [5.744, 1.262, 4.203], [6.239, 6.624, 8.141], [0.815, 0.577, 2.0], [8.386, 4.468, 3.244], [4.45, 4.542, 3.818], [6.006, 0.92, 7.835], [7.853, 7.717, 3.517], [2.67, 5.872, 8.07], [8.508, 8.657, 8.108], [5.072, 8.655, 2.221], [0.513, 4.892, 4.277], [1.945, 6.661, 6.961], [6.86, 0.843, 6.679], [2.805, 1.139, 3.414], [7.574, 0.304, 3.119], [8.346, 6.925, 2.294], [4.214, 6.292, 1.249], [7.873, 7.427, 0.909], [3.063, 0.408, 0.959], [3.417, 0.023, 2.398], [2.315, 8.373, 5.129], [8.471, 6.067, 6.465], [2.675, 7.345, 4.105], [4.946, 2.958, 7.8], [4.613, 1.534, 8.033], [1.845, 5.874, 5.752], [4.943, 4.905, 6.769], [7.727, 0.033, 0.527], [2.744, 5.978, 4.555], [2.085, 4.986, 3.614], [3.769, 4.966, 7.629], [8.222, 0.81, 1.776], [1.324, 5.132, 8.35], [8.132, 0.234, 6.826], [3.041, 6.788, 0.357], [0.013, 7.63, 4.582], [3.032, 8.187, 8.877], [3.21, 1.631, 5.947]], "H": [[5.604, 6.716, 2.618], [1.02, 8.401, 1.915], [1.171, 0.56, 8.861], [1.039, 5.259, 0.507], [4.197, 2.775, 4.581], [7.087, 7.155, 7.712], [2.648, 1.784, 7.879], [7.928, 7.005, 6.419], [2.468, 3.296, 6.93], [1.005, 7.483, 0.363], [4.774, 1.306, 4.567], [4.124, 0.146, 4.882], [4.676, 8.085, 8.283], [1.837, 4.856, 6.091], [0.536, 6.96, 2.395]], "N": [[5.978, 2.351, 3.31], [8.869, 3.075, 6.574], [8.23, 3.53, 0.071], [4.186, 5.682, 4.515], [1.574, 2.458, 0.402], [6.453, 7.705, 4.079], [4.925, 7.514, 6.342], [1.941, 5.388, 2.24], [6.732, 5.413, 5.072]], "Si": [[1.9, 3.6, 1.721], [0.73, 3.386, 8.095], [6.685, 3.624, 8.271], [8.004, 2.618, 1.452], [0.884, 3.268, 5.161], [5.583, 6.618, 5.066], [6.371, 3.967, 4.055]]}}, "structure_relaxed_by_dft": {"cubic_cell_side_angstrom": 8.884, "positions_angstrom": {"C": [[3.174, 0.653, 4.855], [0.421, 6.147, 5.184], [2.332, 7.972, 6.581], [5.428, 0.86, 1.278], [0.206, 3.199, 2.741], [2.846, 8.699, 7.579], [6.739, 1.526, 5.312], [2.539, 2.976, 5.867], [2.791, 6.466, 1.853], [3.337, 1.167, 7.33], [6.225, 5.343, 7.431], [5.925, 4.488, 1.348], [7.925, 5.502, 2.263], [6.903, 5.478, 1.388], [3.244, 3.892, 3.474], [4.17, 1.341, 0.623], [8.017, 1.131, 4.442], [1.255, 0.927, 3.435], [6.326, 3.193, 1.448], [6.556, 6.759, 0.738], [7.318, 5.106, 6.352], [0.353, 2.088, 3.89], [5.196, 7.486, 7.531], [0.528, 6.27, 7.646], [3.982, 2.837, 5.6], [7.526, 3.589, 6.542], [1.004, 8.738, 4.575], [8.686, 0.102, 5.396], [1.628, 1.069, 0.816], [6.065, 0.018, 3.411], [3.968, 3.847, 8.38], [4.047, 2.54, 1.601], [2.864, 7.604, 2.818], [4.569, 4.906, 1.283], [0.116, 7.354, 8.621], [6.497, 3.001, 5.646], [5.34, 7.213, 1.689], [6.42, 0.569, 0.227], [3.663, 3.824, 0.907], [5.452, 2.231, 2.014], [5.11, 3.397, 6.361], [3.079, 2.569, 2.783], [5.749, 1.242, 4.218], [6.245, 6.662, 8.123], [0.812, 0.565, 2.004], [8.341, 4.446, 3.252], [4.45, 4.58, 3.737], [5.997, 0.887, 7.851], [7.852, 7.707, 3.517], [2.665, 5.862, 8.091], [8.515, 8.664, 8.11], [5.068, 8.662, 2.226], [0.514, 4.9, 4.26], [1.931, 6.649, 6.984], [6.861, 0.828, 6.673], [2.8, 1.138, 3.414], [7.575, 0.3, 3.128], [8.355, 6.918, 2.291], [4.229, 6.287, 1.27], [7.893, 7.435, 0.906], [3.041, 0.416, 0.968], [3.414, 0.032, 2.409], [2.314, 8.375, 5.135], [8.461, 6.071, 6.462], [2.67, 7.35, 4.108], [4.972, 2.952, 7.823], [4.619, 1.535, 8.046], [1.836, 5.873, 5.76], [4.953, 4.893, 6.776], [7.736, 0.04, 0.539], [2.723, 5.979, 4.557], [2.035, 5.008, 3.629], [3.764, 4.961, 7.63], [8.223, 0.795, 1.799], [1.302, 5.132, 8.379], [8.132, 0.24, 6.812], [3.03, 6.78, 0.384], [0.016, 7.623, 4.583], [2.97, 8.185, 0.012], [3.215, 1.635, 5.949]], "H": [[5.648, 6.745, 2.617], [1.0, 8.385, 1.925], [1.139, 0.55, 8.858], [1.01, 5.261, 0.537], [4.232, 2.785, 4.582], [7.091, 7.193, 7.688], [2.662, 1.798, 7.896], [7.92, 7.011, 6.425], [2.454, 3.341, 6.893], [1.045, 7.557, 0.3], [4.79, 1.294, 4.601], [4.116, 0.131, 4.882], [4.654, 8.101, 8.23], [1.813, 4.853, 6.096], [0.546, 6.938, 2.407]], "N": [[5.956, 2.349, 3.323], [0.009, 3.098, 6.555], [8.196, 3.424, 0.073], [4.174, 5.677, 4.493], [1.568, 2.447, 0.386], [6.447, 7.687, 4.069], [4.891, 7.479, 6.31], [1.968, 5.377, 2.251], [6.723, 5.397, 5.066]], "Si": [[1.879, 3.565, 1.715], [0.714, 3.369, 8.09], [6.706, 3.653, 8.226], [8.008, 2.597, 1.505], [0.897, 3.265, 5.142], [5.573, 6.596, 5.038], [6.449, 3.957, 4.037]]}}, "run_times": ["melt and quenches on learned NEPs in LAMMPS, and an anneal on PET-MAD-S 1.6, 6 runs (108 to 114 atoms): 4,875 to 5,199 s each on 4 vCPUs (AMD EPYC).", "r²SCAN+rVV10 relaxation in VASP, 6 runs (108 to 114 atoms): 290 to 505 s each on 16 vCPUs (AMD EPYC, Intel Xeon).", "r²SCAN response to a field in VASP (113 atoms): 1,395 s on 16 vCPUs (AMD EPYC).", "r²SCAN+rVV10 force constants in VASP (113 atoms): 813 s on 16 vCPUs (AMD EPYC).", "r²SCAN+rVV10 elastic constants in VASP, 6 runs (108 to 114 atoms): 522 to 824 s each on 16 vCPUs (AMD EPYC).", "HSE06 levels in VASP, 4 runs (108 to 114 atoms): 100 to 426 s each on 16 vCPUs (AMD EPYC).", "r²SCAN optical spectrum in VASP, 4 runs (108 to 114 atoms): 331 to 432 s each on 16 vCPUs (AMD EPYC).", "r²SCAN response to a field in VASP, with no result, 3 runs: 46 to 1,865 s each on 16 vCPUs (AMD EPYC)."]}